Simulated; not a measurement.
{"material": "amorphous Y₀.₉Ga₀.₁O₁.₅ on Si", "family": "amorphous insulators on silicon, germanium and other cubic channels", "design": {"channel": "Si", "host": "Y", "guest": "Ga", "share": 0.1, "nitrogen": 0}, "what": "one cell of amorphous Y₀.₉Ga₀.₁O₁.₅", "formula": "Ga4Y36O60", "method": "Quenched from the melt with the learned potential PET-MAD, which also gave the vibrations, and relaxed with its cell in r²SCAN (our DFT code). The gap with vibrations is from one snapshot, so its difference from the gap at rest is noisy. A gap is at Γ. It passes over one filled level for every 20 anions, and up to as many empty ones that are spread over fewer than ten atoms. The optical permittivity is from r²SCAN in VASP.", "check_against_measurements": {"summary": "This method failed its check, against internal photoemission from one group on 12 channels and photoemission from seven groups on silicon. Between channels, a change in the insulator's conduction edge over the channel's valence edge was 0.68 eV off (root mean square), where 0.5 was allowed and predicting no change gives 0.70. A change of insulator was 0.69 eV off for electrons, against 0.64, and 0.87 for holes, against 0.92. Without silica, both were about twice as far off as predicting no change. Against internal photoemission, the conduction edges of insulators other than silica lay 0.5 eV too low on silicon, on average, and 0.5 eV too high on germanium. Barriers for holes were 0.7 eV too high on average, and Al₂O₃'s and HfO₂'s on silicon 0.9 to 2.3 eV too high. Nine of the alloy channels weren't compared, SiGe among them. The channel's gap, which the barrier for electrons subtracts, is unchecked, as are the density, the permittivity and the bonds.", "properties": {}}, "caveats": ["By our own rule, a cell is partly crystallised if its cations' strongest Bragg peak is over half a perfect crystal's. Glassy ones have 0.15 to 0.4 of it, and some lie between.", "The hybrid's gaps of these glasses can miss those of real films by about 2 eV either way. Silica's is 9.9 eV against a measured 8.9 (Afanas'ev and Stesmans, 2000)."], "quench_ps": 13.8, "partly_crystallised": true, "density_g_cm3": 4.998, "optical_permittivity_zz": 3.782, "gap_ev": {"r2scan": 3.913, "hse06": 4.911, "dielectric_dependent_pbe0": 5.772, "dielectric_dependent_pbe0_with_vibrations": 5.573}, "cations": {"Ga": {"anions_around": 4.0, "median_bond_angstrom": 1.844}, "Y": {"anions_around": 6.194, "median_bond_angstrom": 2.299}}, "largest_force_left_ev_angstrom": 0.024, "structure_from_learned_potential": {"lattice_angstrom": [[11.399, 0.0, 0.0], [0.0, 11.399, 0.0], [0.0, 0.0, 11.399]], "sites_fractional": [["O", 0.1183, 0.6537, 0.8183], ["Y", 0.548, 0.1561, 0.5917], ["Y", 0.4741, 0.0233, 0.8579], ["Y", 0.6586, 0.3104, 0.3524], ["O", 0.2304, 0.435, 0.8457], ["O", 0.5144, 0.5374, 0.685], ["O", 0.3847, 0.1904, 0.928], ["Y", 0.293, 0.2477, 0.7613], ["Y", 0.9826, 0.9097, 0.0493], ["Y", 0.2248, 0.6557, 0.4252], ["O", 0.9668, 0.0506, 0.3763], ["O", 0.8454, 0.3294, 0.2773], ["Y", 0.6851, 0.5921, 0.6083], ["Y", 0.2303, 0.1342, 0.0342], ["O", 0.622, 0.1459, 0.951], ["O", 0.8379, 0.6999, 0.7039], ["O", 0.3921, 0.0934, 0.698], ["O", 0.3067, 0.6019, 0.5973], ["Y", 0.9064, 0.6216, 0.8732], ["O", 0.9152, 0.5682, 0.26], ["Y", 0.8044, 0.469, 0.1267], ["Ga", 0.5565, 0.4166, 0.7788], ["O", 0.1586, 0.1006, 0.6395], ["O", 0.1403, 0.839, 0.4964], ["O", 0.3457, 0.693, 0.9067], ["Y", 0.9856, 0.4425, 0.387], ["O", 0.4748, 0.3107, 0.6899], ["Y", 0.422, 0.1107, 0.3141], ["O", 0.5917, 0.1627, 0.2135], ["Y", 0.8572, 0.3665, 0.6349], ["O", 0.5916, 0.4916, 0.4495], ["O", 0.6317, 0.005, 0.6914], ["Y", 0.9634, 0.7706, 0.5696], ["O", 0.1167, 0.285, 0.0961], ["O", 0.6762, 0.8696, 0.2007], ["O", 0.1368, 0.782, 0.033], ["O", 0.6119, 0.8915, 0.9393], ["Y", 0.7447, 0.869, 0.779], ["O", 0.3176, 0.9523, 0.9627], ["O", 0.2307, 0.5409, 0.0829], ["O", 0.5795, 0.3845, 0.9294], ["Y", 0.9736, 0.195, 0.2008], ["Y", 0.1956, 0.8362, 0.854], ["O", 0.1331, 0.5373, 0.3077], ["Y", 0.5239, 0.5672, 0.2831], ["O", 0.4921, 0.712, 0.1441], ["Ga", 0.8012, 0.6262, 0.3581], ["O", 0.4317, 0.9469, 0.2022], ["O", 0.9745, 0.2733, 0.5249], ["Ga", 0.5274, 0.8307, 0.2573], ["O", 0.843, 0.8025, 0.9493], ["O", 0.7151, 0.4323, 0.7384], ["Y", 0.6738, 0.7314, 0.0508], ["O", 0.0577, 0.5975, 0.5288], ["O", 0.4663, 0.0042, 0.4817], ["O", 0.3562, 0.4999, 0.3549], ["O", 0.2374, 0.3512, 0.5916], ["O", 0.1321, 0.2016, 0.8696], ["O", 0.5266, 0.7523, 0.3959], ["Y", 0.2348, 0.3969, 0.2182], ["O", 0.9745, 0.4503, 0.7698], ["O", 0.7477, 0.5771, 0.9752], ["O", 0.0505, 0.9542, 0.8781], ["O", 0.8103, 0.7644, 0.4438], ["O", 0.8993, 0.9478, 0.6542], ["Y", 0.3264, 0.8036, 0.0951], ["Y", 0.0724, 0.6494, 0.1653], ["Y", 0.2909, 0.9756, 0.5724], ["Y", 0.6063, 0.8838, 0.52], ["O", 0.3467, 0.2345, 0.1742], ["Y", 0.0485, 0.3676, 0.9416], ["Y", 0.4216, 0.6959, 0.7266], ["O", 0.982, 0.5329, 0.0293], ["Y", 0.1487, 0.2146, 0.4836], ["O", 0.9799, 0.8218, 0.2293], ["Y", 0.5074, 0.2761, 0.0677], ["O", 0.8241, 0.515, 0.4875], ["O", 0.7042, 0.6279, 0.229], ["Y", 0.8331, 0.9198, 0.3057], ["Y", 0.6658, 0.0311, 0.0944], ["O", 0.8576, 0.2012, 0.7458], ["Y", 0.1281, 0.933, 0.3167], ["O", 0.7215, 0.0065, 0.4355], ["O", 0.7199, 0.2445, 0.5314], ["O", 0.3277, 0.8567, 0.7137], ["O", 0.2459, 0.0686, 0.3964], ["O", 0.4793, 0.2564, 0.4352], ["O", 0.6037, 0.7606, 0.6723], ["Y", 0.1453, 0.5118, 0.6783], ["O", 0.8505, 0.0379, 0.1374], ["O", 0.597, 0.4102, 0.1916], ["O", 0.1038, 0.0374, 0.1479], ["Y", 0.7453, 0.2763, 0.8844], ["Y", 0.8512, 0.1018, 0.5319], ["Ga", 0.2332, 0.5768, 0.9274], ["O", 0.8705, 0.3045, 0.0191], ["Y", 0.0166, 0.0902, 0.7612], ["O", 0.2302, 0.771, 0.2637], ["O", 0.1016, 0.3002, 0.322], ["Y", 0.4179, 0.4334, 0.53]]}, "structure_after_r2scan": {"lattice_angstrom": [[11.446, -0.204, 0.101], [-0.204, 11.357, -0.279], [0.101, -0.279, 11.359]], "sites_fractional": [["O", 0.1205, 0.6545, 0.8176], ["Y", 0.5464, 0.16, 0.5895], ["Y", 0.4709, 0.0235, 0.8523], ["Y", 0.6626, 0.3131, 0.3529], ["O", 0.2266, 0.4369, 0.8412], ["O", 0.5151, 0.5414, 0.6952], ["O", 0.3825, 0.1916, 0.9261], ["Y", 0.2923, 0.25, 0.7615], ["Y", 0.9845, 0.906, 0.051], ["Y", 0.2292, 0.6569, 0.4251], ["O", 0.9689, 0.0495, 0.3818], ["O", 0.8485, 0.3256, 0.2738], ["Y", 0.6859, 0.5916, 0.6111], ["Y", 0.226, 0.1335, 0.03], ["O", 0.6194, 0.1404, 0.9541], ["O", 0.8373, 0.6973, 0.7068], ["O", 0.3904, 0.0964, 0.6964], ["O", 0.3101, 0.6029, 0.5956], ["Y", 0.9068, 0.6201, 0.8728], ["O", 0.9167, 0.5649, 0.2615], ["Y", 0.8038, 0.4676, 0.1231], ["Ga", 0.5561, 0.4218, 0.7838], ["O", 0.155, 0.1005, 0.6385], ["O", 0.1404, 0.8376, 0.4972], ["O", 0.3451, 0.6977, 0.905], ["Y", 0.9866, 0.4424, 0.3854], ["O", 0.473, 0.3153, 0.6888], ["Y", 0.4196, 0.1124, 0.3125], ["O", 0.5913, 0.1637, 0.2147], ["Y", 0.8585, 0.3715, 0.6334], ["O", 0.5918, 0.4992, 0.45], ["O", 0.628, 0.0107, 0.6941], ["Y", 0.9634, 0.7673, 0.5716], ["O", 0.1095, 0.2856, 0.0957], ["O", 0.6731, 0.8716, 0.2014], ["O", 0.1374, 0.7823, 0.0329], ["O", 0.611, 0.886, 0.9375], ["Y", 0.7425, 0.8687, 0.7801], ["O", 0.3202, 0.9536, 0.9673], ["O", 0.2301, 0.5451, 0.0803], ["O", 0.5791, 0.379, 0.9298], ["Y", 0.9784, 0.1881, 0.2103], ["Y", 0.199, 0.8382, 0.8555], ["O", 0.1342, 0.5383, 0.3049], ["Y", 0.5264, 0.5673, 0.2837], ["O", 0.491, 0.7055, 0.1434], ["Ga", 0.8017, 0.623, 0.3591], ["O", 0.4353, 0.9442, 0.2013], ["O", 0.9734, 0.2777, 0.5199], ["Ga", 0.5239, 0.8302, 0.2577], ["O", 0.8408, 0.8044, 0.9493], ["O", 0.7132, 0.4327, 0.7368], ["Y", 0.6727, 0.7296, 0.0487], ["O", 0.0605, 0.5937, 0.5307], ["O", 0.4657, 0.0061, 0.478], ["O", 0.3574, 0.4977, 0.3537], ["O", 0.2402, 0.3492, 0.5918], ["O", 0.1319, 0.2032, 0.8697], ["O", 0.5155, 0.7539, 0.3944], ["Y", 0.235, 0.3984, 0.2147], ["O", 0.9759, 0.4512, 0.7699], ["O", 0.7495, 0.5744, 0.9763], ["O", 0.0592, 0.9587, 0.8831], ["O", 0.8133, 0.7637, 0.4472], ["O", 0.8972, 0.9452, 0.6582], ["Y", 0.3292, 0.8014, 0.0934], ["Y", 0.074, 0.6492, 0.1668], ["Y", 0.2899, 0.9767, 0.5713], ["Y", 0.5997, 0.8859, 0.5227], ["O", 0.3448, 0.2324, 0.1737], ["Y", 0.0444, 0.3669, 0.9412], ["Y", 0.4228, 0.701, 0.7258], ["O", 0.9817, 0.5362, 0.0261], ["Y", 0.1449, 0.2121, 0.4834], ["O", 0.9788, 0.8197, 0.2279], ["Y", 0.5092, 0.2718, 0.0693], ["O", 0.8233, 0.5135, 0.4861], ["O", 0.7075, 0.6323, 0.2304], ["Y", 0.8311, 0.9147, 0.307], ["Y", 0.6672, 0.0294, 0.0954], ["O", 0.8613, 0.1997, 0.7371], ["Y", 0.1266, 0.9306, 0.3178], ["O", 0.7219, 0.0017, 0.4399], ["O", 0.7205, 0.2456, 0.5308], ["O", 0.3351, 0.8636, 0.7143], ["O", 0.2471, 0.0673, 0.3988], ["O", 0.483, 0.2588, 0.4364], ["O", 0.6063, 0.7629, 0.6687], ["Y", 0.1464, 0.5095, 0.676], ["O", 0.8524, 0.0338, 0.142], ["O", 0.6053, 0.4087, 0.1931], ["O", 0.1059, 0.0372, 0.1535], ["Y", 0.7381, 0.2704, 0.8736], ["Y", 0.8488, 0.1033, 0.5397], ["Ga", 0.2298, 0.5805, 0.9259], ["O", 0.8616, 0.3092, 0.0035], ["Y", 0.0157, 0.0857, 0.7637], ["O", 0.2299, 0.7709, 0.2634], ["O", 0.1081, 0.2999, 0.3248], ["Y", 0.4178, 0.4339, 0.5302]]}, "run_times": ["r²SCAN and HSE06 on the channel's crystal in our DFT code (8 atoms): 26 s on 16 vCPUs (Intel Xeon).", "melt, quench and vibrations of the glass with PET-MAD, 6 runs (100 atoms): 735 to 2,559 s each on 4 vCPUs (AMD EPYC, Intel Xeon).", "r²SCAN relaxation of the glass in our DFT code, 6 runs (100 atoms): 115 to 402 s each on 16 vCPUs (AMD EPYC, Intel Xeon).", "levels of the glass in our DFT code, once with HSE06 and twice with dielectric-dependent PBE0, 6 runs (100 atoms): 218 to 368 s each on 16 vCPUs (AMD EPYC).", "melt and quench of the insulator on the channel with PET-MAD, 10 runs (214 atoms): 876 to 2,015 s each on 16 vCPUs (AMD EPYC).", "r²SCAN relaxation of the stack in our DFT code, 10 runs (214 atoms): 129 to 292 s each on 16 vCPUs (AMD EPYC, Intel Xeon)."]}